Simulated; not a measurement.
{"series": "Selective deposition: a molecule's loss from a layer of SiMe₃Cl [chlorotrimethylsilane] on each surface, by H₂ [hydrogen]", "what_changes": "the surface", "about": "These values are gathered from the members' own records, and the series may have further members that aren't given here. A pair of members is compared in the methods that have both. The methods disagree on it if two put it in opposite orders, each by more than any stated margin, and it's otherwise too close to tell if one is within that margin. Signs are counted likewise. A percentage is null where the mean size is within the margin. Agreement between methods doesn't show that they're right.", "quantities": [{"quantity": "the energy of the fastest reaction's top, from the reactants, in eV", "methods_and_checks": ["Each member is the first loss from one small, full layer, of a molecule from its better-held half (or of the nearest pairs, for a disulfide). A molecule's going back as it came is left out of the losses by heat. Which sorts were searched depends on what lies near those molecules, such as a proton of the face's, so a difference between members may be their packings' doing. A lower path, or another reaction altogether, may exist. Plane-wave PAW DFT on slabs in the DFT code. Learned potentials proposed the structures, r²SCAN+rVV10 converged them, and any other method is a single point on those. Energies have no zero-point terms. The fastest of the searched reactions is taken for each member, by transition-state theory at 250 °C and 10 Pa, so its sort can change along the series. No rate can exceed the gas's collisions with a site. A star marks what is bound to the surface, and an amorphous face is one small patch, whose sites may not be typical. A product can fall back until its by-product leaves, or until a further step uses it up, which is assumed to take a second. An H atom that splits off an arriving molecule on a metal is assumed not to return. This method's transition states missed our check against measurements: r²SCAN+rVV10 put 18 of 19, mostly of small molecules on silicon and metals, lower against the gas than experiments do, and was off by 0.38 eV on average (76% of their mean size, or 3.7 decades in a rate at 250 °C), and rev-vdW-DF2 by 0.30 eV (59%). A second check judged r²SCAN+rVV10's mean errors by pass marks that we fixed beforehand. Its measurements are mostly of small molecules, and its desorptions mostly of weakly bound ones, near 200 K. The 55 free-energy barriers to desorption from metals were 22% off, mostly too high, which passes, but is no better than guessing one value for all (rev-vdW-DF2 was 30% off, mostly too low, and misses). Without Au and Ag r²SCAN+rVV10's error is 32%, which would miss. The 31 on bare oxides and graphite were 18% off, which passes (rev-vdW-DF2 was 29% off, and misses). The 20 prefactors of desorption were 1.5 decades off, mostly too high, which only just passes, but is no better than guessing one value for all. The 16 free-energy barriers to a first reaction on metals were 26% off, mostly too low, which misses (rev-vdW-DF2 was 26% off, mostly too low, and misses). The 14 free-energy barriers to a layer's decomposition on metals were 51% off, mostly too high, which misses, and is no better than guessing one value for all (rev-vdW-DF2 was 50% off, and misses). The worst was four times too high, in a perfect layer that left its fragments no free site, and 3 more layers gave no value. The 10 chances that a precursor reacts at a collision were 4.2 decades off, too high in 8, which misses, and is no better than guessing one value for all (rev-vdW-DF2 was 4.0 decades off, too high in 8, and misses). About half of those references are our estimates from the dose that saturates a face, whereas the calculation is for its best site. The 12 chances that H₂ or CH₄ reacts at a collision with a metal were 1.6 decades off, too high in 12, which passes (rev-vdW-DF2 was 1.0 decades off, too high in 10, and passes). The 43 full layers' densities were 27% off, which misses. On metals the outcome was right for 42 of 43 molecules that react on heating, and 18 of 27 that leave whole, which misses. Another 5 of its slowest cases hadn't ended. No rate was checked for a precursor of Mo, Ru or Hf, on a native oxide, or for any precursor on a layer. These are calculated steps on ideal slabs, and no forecast of whether or where a film grows, even where the methods agree. A rule that we built on such steps called 22 of 50 published cases of selective deposition rightly (44%), where always saying “no selectivity” gets 25."], "members": [{"member": "amorphous Al₂O₃ with 7.2 OH per nm²", "note": "C₃H₉OSi* + H₂ → C₃H₁₀OSi + H*. In r²SCAN+rVV10 its products lie 0.64 eV above that top, which can matter more to its rate.", "r²SCAN+rVV10": 1.62, "rev-vdW-DF2": 1.66, "optB88-vdW": 1.74, "HSE06-D3(BJ)": 1.57, "ωB97M-V": 1.73}, {"member": "bare TiN(100)", "note": "C₃H₉Si* + H₂ → C₃H₁₀Si + H*. Its cell is the wider one. The layer is crowded, in that its weakest molecule gains 0.4 eV less than a lone one in r²SCAN+rVV10. Any one molecule's loss can relieve that, so a fast loss may only thin the layer. ", "r²SCAN+rVV10": 0.7, "rev-vdW-DF2": 0.71, "optB88-vdW": 0.73}], "agreement": {"margin": 0.03, "all methods": {"on_each_member's_sign": {"agree": 2, "disagree": 0}, "on_each_pair's_order": {"agree": 1, "disagree": 0}}, "rev-vdW-DF2 against r²SCAN+rVV10": {"on_each_member's_sign": {"agree": 2, "disagree": 0}, "on_each_pair's_order": {"agree": 1, "disagree": 0}, "mean_difference": 0.025, "mean_absolute_difference_as_percent_of_the_mean_size": 2.2, "mean_absolute_difference_in_changes_between_members_as_percent_of_their_mean_size": 3.3}, "optB88-vdW against r²SCAN+rVV10": {"on_each_member's_sign": {"agree": 2, "disagree": 0}, "on_each_pair's_order": {"agree": 1, "disagree": 0}, "mean_difference": 0.075, "mean_absolute_difference_as_percent_of_the_mean_size": 6.5, "mean_absolute_difference_in_changes_between_members_as_percent_of_their_mean_size": 9.8}}}, {"quantity": "the fastest reaction's effective free-energy barrier G at 250 °C and 10 Pa, in eV, such that its rate for a site is (kT/h) exp(−G/kT)", "methods_and_checks": ["Each member is the first loss from one small, full layer, of a molecule from its better-held half (or of the nearest pairs, for a disulfide). A molecule's going back as it came is left out of the losses by heat. Which sorts were searched depends on what lies near those molecules, such as a proton of the face's, so a difference between members may be their packings' doing. A lower path, or another reaction altogether, may exist. Plane-wave PAW DFT on slabs in the DFT code. Learned potentials proposed the structures, r²SCAN+rVV10 converged them, and any other method is a single point on those. Energies have no zero-point terms. The fastest of the searched reactions is taken for each member, by transition-state theory at 250 °C and 10 Pa, so its sort can change along the series. No rate can exceed the gas's collisions with a site. A star marks what is bound to the surface, and an amorphous face is one small patch, whose sites may not be typical. A product can fall back until its by-product leaves, or until a further step uses it up, which is assumed to take a second. An H atom that splits off an arriving molecule on a metal is assumed not to return. This method's transition states missed our check against measurements: r²SCAN+rVV10 put 18 of 19, mostly of small molecules on silicon and metals, lower against the gas than experiments do, and was off by 0.38 eV on average (76% of their mean size, or 3.7 decades in a rate at 250 °C), and rev-vdW-DF2 by 0.30 eV (59%). A second check judged r²SCAN+rVV10's mean errors by pass marks that we fixed beforehand. Its measurements are mostly of small molecules, and its desorptions mostly of weakly bound ones, near 200 K. The 55 free-energy barriers to desorption from metals were 22% off, mostly too high, which passes, but is no better than guessing one value for all (rev-vdW-DF2 was 30% off, mostly too low, and misses). Without Au and Ag r²SCAN+rVV10's error is 32%, which would miss. The 31 on bare oxides and graphite were 18% off, which passes (rev-vdW-DF2 was 29% off, and misses). The 20 prefactors of desorption were 1.5 decades off, mostly too high, which only just passes, but is no better than guessing one value for all. The 16 free-energy barriers to a first reaction on metals were 26% off, mostly too low, which misses (rev-vdW-DF2 was 26% off, mostly too low, and misses). The 14 free-energy barriers to a layer's decomposition on metals were 51% off, mostly too high, which misses, and is no better than guessing one value for all (rev-vdW-DF2 was 50% off, and misses). The worst was four times too high, in a perfect layer that left its fragments no free site, and 3 more layers gave no value. The 10 chances that a precursor reacts at a collision were 4.2 decades off, too high in 8, which misses, and is no better than guessing one value for all (rev-vdW-DF2 was 4.0 decades off, too high in 8, and misses). About half of those references are our estimates from the dose that saturates a face, whereas the calculation is for its best site. The 12 chances that H₂ or CH₄ reacts at a collision with a metal were 1.6 decades off, too high in 12, which passes (rev-vdW-DF2 was 1.0 decades off, too high in 10, and passes). The 43 full layers' densities were 27% off, which misses. On metals the outcome was right for 42 of 43 molecules that react on heating, and 18 of 27 that leave whole, which misses. Another 5 of its slowest cases hadn't ended. No rate was checked for a precursor of Mo, Ru or Hf, on a native oxide, or for any precursor on a layer. These are calculated steps on ideal slabs, and no forecast of whether or where a film grows, even where the methods agree. A rule that we built on such steps called 22 of 50 published cases of selective deposition rightly (44%), where always saying “no selectivity” gets 25."], "members": [{"member": "amorphous Al₂O₃ with 7.2 OH per nm²", "note": "C₃H₉OSi* + H₂ → C₃H₁₀OSi + H*. In r²SCAN+rVV10 its products lie 0.64 eV above that top, which can matter more to its rate. In r²SCAN+rVV10 that rate is 10^-14.4 s⁻¹.", "r²SCAN+rVV10": 2.85, "rev-vdW-DF2": 2.83, "optB88-vdW": 3.01, "HSE06-D3(BJ)": 2.81, "ωB97M-V": 2.92}, {"member": "bare TiN(100)", "note": "C₃H₉Si* + H₂ → C₃H₁₀Si + H*. In r²SCAN+rVV10 that rate is 10^-4.0 s⁻¹. Its cell is the wider one. The layer is crowded, in that its weakest molecule gains 0.4 eV less than a lone one in r²SCAN+rVV10. Any one molecule's loss can relieve that, so a fast loss may only thin the layer. ", "r²SCAN+rVV10": 1.77, "rev-vdW-DF2": 1.78, "optB88-vdW": 1.8}], "agreement": {"margin": 0.05, "all methods": {"on_each_member's_sign": {"agree": 2, "disagree": 0}, "on_each_pair's_order": {"agree": 1, "disagree": 0}}, "rev-vdW-DF2 against r²SCAN+rVV10": {"on_each_member's_sign": {"agree": 2, "disagree": 0}, "on_each_pair's_order": {"agree": 1, "disagree": 0}, "mean_difference": -0.005, "mean_absolute_difference_as_percent_of_the_mean_size": 0.6, "mean_absolute_difference_in_changes_between_members_as_percent_of_their_mean_size": 2.8}, "optB88-vdW against r²SCAN+rVV10": {"on_each_member's_sign": {"agree": 2, "disagree": 0}, "on_each_pair's_order": {"agree": 1, "disagree": 0}, "mean_difference": 0.095, "mean_absolute_difference_as_percent_of_the_mean_size": 4.1, "mean_absolute_difference_in_changes_between_members_as_percent_of_their_mean_size": 12.0}}}]}